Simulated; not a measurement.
{"series": "Ga on W's site in different crystals", "what_changes": "the host, in order of its band gap", "about": "These values are gathered from the members' own records, and the series may have further members that aren't given here. A pair of members is compared in the methods that have both. The methods disagree on it if two put it in opposite orders, each by more than any stated margin, and it's otherwise too close to tell if one is within that margin. Signs are counted likewise. A percentage is null where the mean size is within the margin. Agreement between methods doesn't show that they're right.", "quantities": [{"quantity": "the acceptor level, at which it turns negative, in eV above the valence-band top", "methods_and_checks": ["Each member is one guest atom in a supercell at one k-point, corrected for the cell's size, and usually by a larger cell in r²SCAN, which in narrow gaps has four. With VASP its structures were searched for in PBEsol and relaxed in r²SCAN, with rVV10 where that is named. The hybrids HSE06 and DD-RSH-CAM, in our DFT code, start mainly from those and from each other's, and r²SCAN's levels are set against HSE06's band edges, so the three aren't independent. Spin–orbit coupling is left out. Where an element has several sites, members may be on different ones. A value that isn't settled is left out, and the members' own records have further doubts. On 104 measured levels r²SCAN was 14% of the gap off on average, which passed our mark. It missed on 3d metals on a site and in Ge. On 105 measured levels HSE06 was 13% of the gap off on average, which passed our mark. It missed on 3d metals on a site, on interstitials and in Ge. On 98 measured levels DD-RSH-CAM was 16% of the gap off on average, which passed our mark. It missed on 3d metals on a site, on interstitials, in Ge, on single acceptors, on interstitial hydrogen and on 3d metals. The tests of the method as it's run here weren't blind: the calculation, and our rules for which values count, were refined after results on those cases had been seen, though nothing was fitted to them. In earlier blind tests against measurement, all three passed our mark on hydrogen and missed it on single donors, and r²SCAN passed it on 3d metals and missed it on single acceptors. A level in the gap is never negative, so the tally of signs says nothing here."], "members": [{"member": "WSe2 (P6_3/mmc)", "r²SCAN+rVV10": 0.56, "HSE06": 0.5, "DD-RSH-CAM": 0.52}, {"member": "WS2 (P6_3/mmc)", "r²SCAN+rVV10": 0.5, "HSE06": 0.39, "DD-RSH-CAM": 0.43}], "agreement": {"margin": 0.05, "all methods": {"on_each_member's_sign": {"agree": 2, "disagree": 0}, "on_each_pair's_order": {"agree": 1, "disagree": 0}}, "HSE06 against r²SCAN+rVV10": {"on_each_member's_sign": {"agree": 2, "disagree": 0}, "on_each_pair's_order": {"agree": 1, "disagree": 0}, "mean_difference": -0.085, "mean_absolute_difference_as_percent_of_the_mean_size": 16.0, "mean_absolute_difference_in_changes_between_members_as_percent_of_their_mean_size": 83.3}, "DD-RSH-CAM against r²SCAN+rVV10": {"on_each_member's_sign": {"agree": 2, "disagree": 0}, "on_each_pair's_order": {"agree": 1, "disagree": 0}, "mean_difference": -0.055, "mean_absolute_difference_as_percent_of_the_mean_size": 10.4, "mean_absolute_difference_in_changes_between_members_as_percent_of_their_mean_size": 50.0}}}, {"quantity": "formation energy from the elements at 0 K, with the Fermi level in mid-gap, in eV", "methods_and_checks": ["The guest comes from its element at 0 K, and any atom that it replaces returns to its own, so no compound limits their chemical potentials. The Fermi level is in the middle of HSE06's gap, and each method has its own lowest charge there. The elements have r²SCAN's structures and magnetic orders in each method, but for weak moments and moves worth under 0.05 eV, and any change that r²SCAN found in a larger supercell is added in each. Unless it's noted otherwise, the r²SCAN and rev-vdW-DF2 values are VASP's, shifted by our DFT code's difference from it on single points in r²SCAN. The HSE06 value comes from the same code and supercells as its levels, with no dispersion forces. The rev-vdW-DF2 value comes from single points in VASP on r²SCAN's structures and spins, at each charge within 0.5 eV of the lowest in r²SCAN. HSE06's and rev-vdW-DF2's formation energies haven't been checked against measurements."], "members": [{"member": "WSe2 (P6_3/mmc)", "note": "HSE06's value rests on elemental W, and a hybrid is poorly suited to a metal with partly filled d bands.", "r²SCAN+rVV10": 3.44, "HSE06": 3.58, "rev-vdW-DF2": 3.46}, {"member": "WS2 (P6_3/mmc)", "note": "The charge in mid-gap is −1 in r²SCAN+rVV10, −2 in HSE06, −1 in rev-vdW-DF2. HSE06's value rests on elemental W, and a hybrid is poorly suited to a metal with partly filled d bands.", "r²SCAN+rVV10": 4.32, "HSE06": 4.35, "rev-vdW-DF2": 4.27}], "agreement": {"margin": 0.1, "all methods": {"on_each_member's_sign": {"agree": 2, "disagree": 0}, "on_each_pair's_order": {"agree": 1, "disagree": 0}}, "HSE06 against r²SCAN+rVV10": {"on_each_member's_sign": {"agree": 2, "disagree": 0}, "on_each_pair's_order": {"agree": 1, "disagree": 0}, "mean_difference": 0.085, "mean_absolute_difference_as_percent_of_the_mean_size": 2.2, "mean_absolute_difference_in_changes_between_members_as_percent_of_their_mean_size": 12.5}, "rev-vdW-DF2 against r²SCAN+rVV10": {"on_each_member's_sign": {"agree": 2, "disagree": 0}, "on_each_pair's_order": {"agree": 1, "disagree": 0}, "mean_difference": -0.015, "mean_absolute_difference_as_percent_of_the_mean_size": 0.9, "mean_absolute_difference_in_changes_between_members_as_percent_of_their_mean_size": 8.0}}}]}